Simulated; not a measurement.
{"formula": "C12H11Cl2HgNO3", "space_group": "P-1", "property": "spin–orbit splittings at the band edges", "method": {"name": "r²SCAN with spin–orbit coupling", "program": "dft", "known_error": "In our tests on 11 semiconductors with no atom heavier than tellurium, r²SCAN's split-off energies were typically 5% under the measured ones (in Carrier and Wei, arXiv:cond-mat/0403409), while its gaps are usually too narrow, and its spin splittings have had only one test against measurement (Sakano et al., arXiv:1205.3005)."}, "notes": ["The bands, and so the gap, were made self-consistent with spin–orbit coupling, with no atom moved.", "The crystal has an inversion, which with time reversal keeps every level twofold, so no band's spins are split.", "Coordinates of k are in the reciprocal axes of the conventional cell.", "The remaining notes are on the crystal's structure and ground state.", "In a crystal of molecules, the gap in r²SCAN+rVV10 was typically 35 to 45% narrower than by G₀W₀ in our tests."], "values": {"r²SCAN_gap_without_the_coupling_eV": 2.72, "r²SCAN_gap_with_the_coupling_eV": 2.72, "valence_top_at": "zone-boundary point k = (0.5, 0, 0.5)", "conduction_bottom_at": "zone-boundary point k = (0.5, 0, 0.5)", "valence_spin_splitting_meV": 0, "valence_spin_splitting_coefficient_α_eV_Å": 0, "conduction_spin_splitting_meV": 0, "conduction_spin_splitting_coefficient_α_eV_Å": 0}, "structure": {"cell": {"a": 7.047, "b": 9.527, "c": 10.587, "alpha": 72.25, "beta": 76.83, "gamma": 72.54}, "sites": [["N", "2i", 0.1427, 0.1096, 0.076], ["H", "2i", 0.0932, 0.2167, 0.5498], ["H", "2i", 0.0915, 0.5612, 0.3617], ["H", "2i", 0.1683, 0.0219, 0.477], ["H", "2i", 0.2525, 0.2437, 0.9008], ["H", "2i", 0.2979, 0.5924, 0.1378], ["H", "2i", 0.2977, 0.3138, 0.6808], ["H", "2i", 0.3504, 0.9876, 0.5802], ["H", "2i", 0.3563, 0.4237, 0.5142], ["H", "2i", 0.4292, 0.0291, 0.7937], ["H", "2i", 0.4177, 0.7649, 0.9252], ["H", "2i", 0.4826, 0.6146, 0.365], ["Hg", "2i", 0.0277, 0.3335, 0.1714], ["C", "2i", -0.0018, 0.8009, 0.3523], ["C", "2i", 0.012, 0.9448, 0.2779], ["C", "2i", 0.1034, 0.6738, 0.3013], ["C", "2i", 0.1317, 0.9669, 0.1489], ["C", "2i", 0.2181, 0.6901, 0.177], ["C", "2i", 0.2325, 0.8369, 0.0981], ["C", "2i", 0.2332, 0.9431, 0.565], ["C", "2i", 0.2463, 0.1278, 0.9537], ["C", "2i", 0.3245, 0.7896, 0.5365], ["C", "2i", 0.3407, 0.8615, 0.967], ["C", "2i", 0.346, 0.0069, 0.8943], ["C", "2i", 0.4179, 0.3415, 0.6008], ["O", "2i", 0.087, 0.9265, 0.6811], ["O", "2i", 0.269, 0.6752, 0.5956], ["O", "2i", 0.4742, 0.7999, 0.4343], ["Cl", "2i", 0.2636, 0.5054, 0.9214], ["Cl", "2i", 0.2935, 0.2671, 0.2999]], "relaxed_in": "r²SCAN+rVV10", "starting_structure": "a measured one from the Crystallography Open Database"}, "ground_state": {"method": "r²SCAN+rVV10", "program": "dft", "energy_above_hull_meV_per_atom": 239, "magnetic_order": "none"}, "notes_on_the_results": {"notes": ["Without the coupling, neither edge is a threefold level that lies clear of the other bands, so no split-off energy is given.", "The remaining notes are on the crystal's structure and ground state.", "Its volume ends 5% smaller than in the measured structure from which it began. The calculation leaves out thermal and zero-point expansion."]}, "run_times": {"this_property": ["r²SCAN single point, 2 runs (60 atoms): 14 s (72 k-points) and 18 s (18 k-points) on 16 vCPUs.", "r²SCAN single point with band energies, 2 runs (60 atoms, 18 k-points): 8 s (bands at 7 k-points) and 23 s (bands at 95 k-points) on 16 vCPUs (AMD EPYC).", "r²SCAN+SOC single point with band energies (60 atoms, 18 k-points, with a search for the band edges over many further k-points): 23 s on 16 vCPUs (AMD EPYC).", "Together these used 23 vCPU-minutes."]}}